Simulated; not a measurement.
{"formula": "Ti2NbP", "space_group": "Pnma", "property": "orbital make-up of the electronic states", "method": {"name": "r²SCAN, with Löwdin's projections of the states", "program": "our DFT code", "known_error": "In our tests on 61 crystals, our DFT code and VASP agreed within 0.05 eV on a centre and 1 point on a share nine times in ten, but another choice of orbitals often changes a share by 10 to 60% of itself, and typically moves a centre by 0.1 eV, or by 0.3 for an early metal's d and 0.7 for a metal's p."}, "notes": ["Our DFT code projects the states on free atoms' orbitals, made orthogonal by Löwdin's method, and our own script averages over energy, so counts and shares are approximate.", "A shell's centre is the mean energy of the middle 80% of its filled states, over all its element's atoms, and its marks are the means around their 10% and 90% points. Its count includes its share of the bonds, so a formally empty shell has one too.", "Energies are from the Fermi level, and states are counted down to −17 eV. A shell may have gaps between its marks, so its centre is a mean and needn't be a level. Weight in a distant band can pull a mark far out, and the centre too.", "Densities of states are of both spins, and are converged to about 5%, except beside narrow peaks and in dips. Those at the Fermi level are averaged over about 0.1 eV, so beside a steep edge they take in its tail.", "The rest of the states lies in shells that aren't named, such as most elements' outer s, or in no orbital, as between the atoms. Most metals' empty p shells aren't projected on, so their neighbours' counts and shares take in part of that weight."], "values": {"filled_shells": {"Ti 3d": {"electrons_per_atom": 3.0, "centre_eV": -1.67, "lower_mark_eV": -4.8, "upper_mark_eV": -0.3}, "Nb 4d": {"electrons_per_atom": 4.4, "centre_eV": -2.02, "lower_mark_eV": -5.2, "upper_mark_eV": -0.6}, "P 3p": {"electrons_per_atom": 3.8, "centre_eV": -4.61, "lower_mark_eV": -5.9, "upper_mark_eV": -2.8}}, "states_at_the_fermi_level_per_eV_per_atom": 0.58, "mean_states_per_eV_per_atom_in_ranges_from_the_fermi_level": {"−1.5 to 0 eV": 0.91, "−0.3 to 0 eV": 0.68, "0 to 0.3 eV": 0.54, "0 to 1.5 eV": 0.79}, "shares_at_the_fermi_level_percent": {"Ti 3d": 62, "Nb 4d": 27, "P 3p": 2, "the rest": 8}, "states_at_the_fermi_level_per_eV_per_atom_of_its_element": {"Ti 3d": 0.72, "Nb 4d": 0.64, "P 3p": 0.053}}, "structure": {"cell": {"a": 6.372, "b": 7.698, "c": 5.099}, "sites": [["Ti", "8d", 0.1908, 0.0428, 0.1309], ["Nb", "4c", 0.0228, 0.25, 0.6119], ["P", "4c", 0.3947, 0.25, 0.4048]], "relaxed_in": "r²SCAN", "starting_structure": "a calculated one from the Alexandria database"}, "ground_state": {"method": "r²SCAN", "program": "our DFT code", "energy_above_hull_meV_per_atom": 16, "magnetic_order": "none"}, "notes_on_the_results": {"notes": ["Within 1.5 eV of the Fermi level the density of states, per eV and atom and averaged over about 0.1 eV, is highest (1.28) at −1.30 eV. It stays above half of that from −2.28 to −0.12 eV, which reaches beyond those 1.5 eV. Within 1.5 eV of the Fermi level it is lowest (0.52) at +0.10 eV.", "The remaining notes are on the crystal's structure and ground state.", "The crystal lies 16 meV per atom above another structure of this formula, one built by analogy with a form of HfTi₂P, in space group Cmcm."]}, "run_times": {"this_property": ["Our DFT code, r²SCAN single point with density of states (16 atoms, 210 k-points, 1,287-point k-mesh for the density of states): 42 s on 16 vCPUs (AMD EPYC)."]}}